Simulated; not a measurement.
{"formula": "Cs2RbTlCl4", "space_group": "P2/m", "property": "relaxed structure and formation energy", "method": {"name": "r²SCAN+rVV10", "program": "our DFT code"}, "notes": ["A learned potential took the relaxation's first steps, and DFT finished it. No distortion of lower symmetry was looked for, except any that an order of spins or orbitals brings, so the crystal may be unstable against one.", "The values with spin–orbit coupling rest on a further run, with no atom moved. All the others leave it out. In our tests on six compounds, our DFT code and VASP differed by 0.01 eV per atom on average in the coupling's effect on the formation energy.", "The hull is built from a list of measured and predicted phases of these elements, in the same method. Most of those were relaxed by a learned potential and then loosely by DFT, which in a few left the potential's cell as it was.", "Without spin–orbit coupling, which lowers free atoms of Tl, Pb, Bi and Po, the cohesive energy is too high.", "A label such as Cs1 counts that element's sites, in the structure's order.", "The formation energy is relative to bcc Cs, bcc Rb, hcp Tl and Cl₂ molecules.", "Our list of phases has no other structure of this formula, so none was compared.", "Without spin–orbit coupling, the gap in r²SCAN+rVV10 of a halide of Tl or Pb is typically about 10% too narrow.", "With spin–orbit coupling a gap in r²SCAN+rVV10 is usually too narrow, so it needn't be nearer the real one than the gap without."], "structure": {"cell": {"a": 8.163, "b": 4.72, "c": 8.198, "beta": 109.39}, "sites": [["Cs", "1a", 0, 0, 0], ["Cs", "1e", 0.5, 0.5, 0], ["Rb", "1f", 0, 0.5, 0.5], ["Tl", "1g", 0.5, 0, 0.5], ["Cl", "2m", 0.2462, 0, 0.7309], ["Cl", "2n", 0.2588, 0.5, 0.2702]], "relaxed_in": "r²SCAN+rVV10", "before_relaxation": {"source": "a calculated one from the Alexandria database", "space_group": "P2/m", "cell": {"a": 8.35, "b": 4.837, "c": 8.37, "beta": 109.48}, "sites": [["Cs", "1a", 0, 0, 0], ["Cs", "1e", 0.5, 0.5, 0], ["Rb", "1f", 0, 0.5, 0.5], ["Tl", "1g", 0.5, 0, 0.5], ["Cl", "2m", 0.247, 0, 0.7334], ["Cl", "2n", 0.2581, 0.5, 0.2676]]}}, "values": {"formation_energy_eV_per_atom": -2.009, "energy_above_hull_meV_per_atom": 36, "cohesive_energy_eV_per_atom": 3.26, "band_gap_eV": 4.31, "gap_is_direct": false, "least_direct_gap_eV": 4.44, "density_g_per_cm3": 3.89, "volume_Å3_per_atom": 37.24, "magnetic_order": "none", "formation_energy_with_spin_orbit_eV_per_atom": -1.986, "band_gap_with_spin_orbit_eV": 4.06, "least_direct_gap_with_spin_orbit_eV": 4.19, "dimensions_of_bonding": 3, "is_polar": false, "nearest_neighbours_Å": {"Tl–Cl": 3.24, "Rb–Cl": 3.26, "Cs–Cl": 3.42}, "neighbours": {"Cs1": "6 Cl at 3.44 Å [CsCl₆ octahedron, angles 87 to 93°]", "Cs2": "6 Cl at 3.42 Å [CsCl₆ octahedron, angles 86 to 94°]", "Rb": "6 Cl (2 at 3.26 and 4 at 3.27 Å) [RbCl₆ octahedron, angles 87 to 93°]", "Tl": "6 Cl (2 at 3.24 and 4 at 3.25 Å) [TlCl₆ octahedron, angles 87 to 93°]", "Cl1": "1 Tl at 3.24 Å, 2 Rb at 3.27 Å and 3 Cs (2 at 3.42 and 1 at 3.44 Å)", "Cl2": "2 Tl at 3.25 Å, 1 Rb at 3.26 Å and 3 Cs (1 at 3.42 and 2 at 3.44 Å)"}, "lowest_mixture_of_other_formulas": [{"formula": "CsCl", "space_group": "Pm-3m", "share_of_atoms": 0.5, "formation_energy_eV_per_atom": -2.341, "structure_is_from": "the Materials Project"}, {"formula": "RbCl", "space_group": "Pm-3m", "share_of_atoms": 0.25, "formation_energy_eV_per_atom": -2.282, "structure_is_from": "the Materials Project"}, {"formula": "TlCl", "space_group": "Pm-3m", "share_of_atoms": 0.25, "formation_energy_eV_per_atom": -1.214, "structure_is_from": "the Materials Project"}], "energy_above_that_mixture_meV_per_atom": 36}, "notes_on_the_results": {"notes": ["Through its 6 Cl, Tl shares edges with 2 Tl. That count leaves out Cs and Rb.", "The RbCl in the mixture lies 5 meV per atom below its usual form, which is in space group Fm-3m (COD 9009736).", "No moments survive from a start with parallel spins.", "The band gap is indirect, from the zone-boundary point k = (0, 0.5, 0.5) to the zone-boundary point k = (0, 0, 0.5). The least direct gap lies at the zone-boundary point k = (0, 0, 0.5). Here k is in the reciprocal axes of the conventional cell."], "on_the_method": {"known_error": "On compounds with a large volume per atom in our tests, it missed measured formation enthalpies by 0.06 eV per atom and volumes by 1.7% on average. Its competing phases and elements may have used any of our builds. Put on one zero, their energies agreed within 0.13 meV per atom in nine of ten, but about one magnetic run in fifty ended in another state."}}, "run_times": {"relaxation_and_ground_state": ["The learned potential PET-MAD, first guess at the structure, which DFT may not use (8 atoms): 11 s on 4 vCPUs (AMD EPYC).", "Our DFT code, r²SCAN+rVV10 single point, 2 runs (8 atoms): 5 s (24 k-points) and 12 s (32 k-points, spin-polarised) on 4 vCPUs (AMD EPYC).", "Our DFT code, r²SCAN+rVV10 relaxation (8 atoms, 32 k-points, 5 steps): 11 s on 4 vCPUs (AMD EPYC).", "Our DFT code, r²SCAN+rVV10 relaxation (8 atoms, 120 k-points, 2 steps): 10 s on 16 vCPUs (Intel Xeon).", "Our DFT code, r²SCAN+rVV10 single point with band energies (8 atoms, 32 k-points, bands at 90 k-points): 6 s on 16 vCPUs (Intel Xeon).", "Our DFT code, r²SCAN+rVV10 single point with band energies (8 atoms, 32 k-points, bands at 36 k-points): 21 s on 4 vCPUs (Intel Xeon).", "Our DFT code, r²SCAN+rVV10+SOC single point with band energies, 2 runs (8 atoms, 24 k-points): 11 s (with a search for the band edges over many further k-points) and 13 s (bands at 12 k-points) on 16 vCPUs (Intel Xeon).", "Together these used 15 vCPU-minutes."]}}